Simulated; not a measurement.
{"formula": "In2CrCl2F2", "space_group": "P-1", "property": "effective masses", "method": {"name": "r²SCAN+U+rVV10 without spin–orbit coupling or phonons, as the bare bands' conductivity masses, averaged over each edge's carriers at 300 K", "program": "The DFT code and BoltzTraP2 26.3.1"}, "notes": ["A carrier's mass is the harmonic mean over directions.", "The distance to the next band is the least at one k-point, among the states within 0.1 eV of the edge.", "Spin–orbit coupling on its heavy atoms can change the masses markedly.", "The moments are held in their order, which a real crystal may have lost at 300 K. Another order, even of nearly the same energy, can halve or double a heavy mass.", "Values are capped at 50 mₑ. A heavier mass is only rough, and the interpolation's noise can make it far too light.", "These masses can depend strongly on the U, and with the same U two codes differed by a quarter in one of our tests. Real carriers in such a crystal may hop as small polarons, which are left out.", "The remaining notes are on the crystal's structure and ground state.", "In our tests on five chlorides and bromides, the gap in r²SCAN with a U was up to 1.5 eV too narrow. We have tested no fluoride, whose gap may be several eV too narrow.", "r²SCAN+U+rVV10 can choose the wrong magnetic order, or give one to a crystal that really has none."], "caution": "Some of these results are doubtful; see the notes after them.", "structure": {"cell": {"a": 3.7, "b": 6.309, "c": 7.064, "alpha": 99.69, "beta": 102.98, "gamma": 106.65}, "sites": [["In", "2i", 0.4392, 0.6165, 0.2818], ["Cr", "1a", 0, 0, 0], ["Cl", "2i", 0.2754, 0.8804, 0.7324], ["F", "2i", 0.1307, 0.3087, 0.952]], "relaxed_in": "r²SCAN+U+rVV10 (U = 1 eV on Cr)", "starting_structure": "a calculated one from the Alexandria database"}, "values": {"electron_mass_mₑ": 0.88, "electron_masses_by_direction_mₑ": {"at 22° from a": 0.41, "at 8° from [101]": 1.4, "at 9° from the normal to the ac plane": 4.0}, "electron_mass_within_layers_mₑ": 0.81, "electron_density_of_states_mass_mₑ": 1.4, "effective_density_of_conduction_states_at_300_K_per_cm3": 4.1e+19, "distance_to_the_next_conduction_band_of_its_spin_eV": 0.32, "hole_mass_mₑ": 16, "hole_masses_by_direction_mₑ": {"along a": 6.1, "at 12° from [111]": 48, "at 20° from [01−1]": "over 50"}, "hole_mass_within_layers_mₑ": 12, "hole_density_of_states_mass_mₑ": 18, "effective_density_of_valence_states_at_300_K_per_cm3": 1.8e+21, "distance_to_the_next_valence_band_of_its_spin_eV": 0.6}, "ground_state": {"method": "r²SCAN+U+rVV10", "program": "dft", "energy_above_hull_meV_per_atom": 48, "magnetic_order": "antiferromagnetic"}, "notes_on_the_results": {"notes": ["Holes: 6.13 mₑ along a, 48.4 at 12° from [111] and 210 at 20° from [01−1], with a harmonic mean of 15.9. Within the layers the mass runs from 6.13 mₑ along a to 150 at 14° from the normal to the ac plane, with a harmonic mean of 11.8, or 10.9 with the heavier counted as 50. Their density-of-states mass, with all bands and valleys, is 17.6 mₑ. At the edge's own wavevector, the next band of its spin lies 0.99 eV lower. Among the states within 0.1 eV of the edge, that vertical distance falls to about 0.60 eV.", "The gap of these bands, 1.40 eV, is well under HSE06's, 2.49, but HSE06 can overstate the gaps of such compounds, so either may be the nearer.", "The magnetic cell is twice as large as the crystal's primitive cell. That folds the bands, so the next band can be the same one, brought from another wavevector."], "on_the_method": {"known_error": "We have no test on magnets or on bands as narrow as its holes', whose masses depend strongly on the functional and the U, and whose real carriers often hop as small polarons."}}, "run_times": {"this_property": ["r²SCAN+U+rVV10 single point with band energies, 6 runs (14 atoms, 150 k-points, spin-polarised): from 29 s (bands at 303 k-points) to 60 s (bands at 265 k-points) on 16 vCPUs, summing to 4.3 min.", "BoltzTraP2, band interpolation and Boltzmann transport (14 atoms, 6 bands, 629 irreducible k-points): 8 s on 4 vCPUs (AMD EPYC).", "Together these used 70 vCPU-minutes."]}}